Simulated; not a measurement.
{"formula": "RhGeTe3", "space_group": "R-3", "property": "point defect", "of": {"defect": "Rh vacancy"}, "method": {"name": "r²SCAN+rVV10 supercell at one k-point, searched from several starting structures in PBEsol, corrected for its size, and set against HSE06's band edges", "program": "VASP 6.6.1, with our DFT code for the band edges and the permittivity, and pydefect 0.10.1 for the correction"}, "notes": ["Charges from +3 to −3 were calculated, in a supercell of 50 atoms whose images lie 10.3 Å apart. There, at one mean-value k-point, away from Γ, VASP relaxed 17 defect structures with PBEsol, and then, with r²SCAN+rVV10, the best at each charge that the defect held. A relaxation stops, often at its first step in the second functional, once it is predicted to gain under 4 meV more in the first or 8 meV in the second, and that gain is counted. One that runs out of steps may have up to 50 meV left. The size correction (after Kumagai and Oba) uses a static permittivity of 12 to 21 by axis.", "Two or more of the vacancy's holes can bond the anions around it in many ways, and the search began from few of those. In our tests on cations' vacancies a wider one lowered some states by over 1 eV, and changed the stable charges of 25 of 38, mostly by adding a positive one low in the gap. So at the charges that hold that many holes the energy may be too high, and a stable charge or a level may be missing or wrong.", "The remaining notes are on the crystal's structure and ground state.", "With spin–orbit coupling a gap in r²SCAN+rVV10 is usually too narrow, so it needn't be nearer the real one than the gap without."], "caution": "The crystal's structure or ground state is in some doubt; see the notes after the results.", "values": {"host_band_gap_eV": 0.6, "stable_charges": [0, -1, -2], "further_charges_may_be_stable": true, "transition_levels": [{"charges": "0/-1", "above_valence_band_eV": 0.07, "below_conduction_band_eV": 0.52, "kind": "shallow acceptor"}, {"charges": "-1/-2", "above_valence_band_eV": 0.51, "below_conduction_band_eV": 0.09}], "formation_energy_with_fermi_level_at_valence_band_top_eV": {"0": 1.54, "-1": 1.62, "-2": 2.13, "-3": 2.81}, "formation_energy_with_fermi_level_in_mid_gap_eV": 1.32, "growth_for_these_energies": {"favours_the_defect": "most", "chemical_potentials_from_elements_at_0_K_eV": {"Rh": -1.5}, "in_equilibrium_with": ["the phases into which the crystal would decompose, in its place", "solid GeTe from Alexandria", "solid Rh₂Ge₃Te₃ from our own calculations"]}, "unpaired_electrons": {"-1": 0, "-2": 1}}, "structure": {"cell": {"a": 6.815, "c": 19.986}, "sites": [["Rh", "6c", 0, 0, 0.1652], ["Ge", "6c", 0, 0, 0.4403], ["Te", "18f", 0.0042, 0.3801, 0.4192]], "relaxed_in": "r²SCAN+rVV10", "starting_structure": "a calculated one from the Alexandria database"}, "ground_state": {"method": "r²SCAN+rVV10", "program": "our DFT code", "energy_above_hull_meV_per_atom": 26, "magnetic_order": "none"}, "notes_on_the_results": {"notes": ["Aligned by the mean electrostatic potential, HSE06's valence-band top lies 0.14 eV below r²SCAN+rVV10's, and its conduction-band bottom 0.16 eV above r²SCAN+rVV10's, whose gap is 0.30 eV with the supercell's settings. These values leave out spin–orbit coupling, which narrows the ground state's gap by 0.20 eV. Unless it is said below, a deep level stays put while those edges move, so its depth changes by that edge's shift.", "The level (0/−1) is shallow: no deeper state of its hole was found by a search that began in PBEsol, and a hydrogen-like model with a calculated band mass of 1.6 free-electron masses binds it by roughly 0.074 eV.", "At a charge of −1, its 6 nearest Te (at first 2.68 Å away) move by up to 0.2 Å outwards and 0.5 Å inwards. At a charge of −2, with one unpaired electron and 59% of the atoms' spin on four Te, its 6 nearest Te (at first 2.68 Å away) move by up to 0.2 Å outwards and 0.3 Å inwards.", "These energies put the crystal 26 meV per atom above its competing phases of other formulas, which is within the functional's error, so it is taken as level with them, which narrows the chemical potentials' range or fixes them.", "This method can miss carriers that trap themselves on low-spin Co in its oxides, so it may miss one on Rh here, and a shallow level may in truth be deep. That near the conduction-band bottom, and at so high a charge, (−1/−2) may not lie in the gap at all, given the error of the correction for the cell's size.", "At a charge of −3, where it isn't stable, the last carriers may be the band's own, which only so small a cell holds near the defect. The level (−1/−2) lies inside r²SCAN's own conduction band, and would leave the gap if it moved with that edge to HSE06's.", "The remaining notes are on the crystal's structure and ground state.", "In r²SCAN+rVV10, a gap as narrow as this crystal's is often half the real one, or less."], "on_the_method": {"known_error": "This sort of defect wasn't checked systematically, but donors' levels deeper than 0.1 eV were 0.4 eV from measured ones on average, and anion vacancies' 0.6 eV; formation energies were 0.5 eV off for Schottky and Frenkel pairs, nearly all in halides, and a like calculation of neutral oxygen vacancies was 0.8 eV off."}}, "run_times": {"this_property": ["Our DFT code, r²SCAN single point, 2 runs (10 atoms): 9 s (50 k-points) and 17 s (196 k-points) on 4 vCPUs (AMD EPYC).", "Our DFT code, r²SCAN single point with band energies (10 atoms, 98 k-points, bands at 91 k-points): 9 s on 16 vCPUs (AMD EPYC).", "Our DFT code, r²SCAN single point with band energies, 4 runs (10 atoms, 98 k-points): from 13 s (bands at 15 k-points) to 21 s (bands at 45 k-points) on 4 vCPUs (AMD EPYC), summing to 65 s.", "Our DFT code, HSE06 single point with band energies (10 atoms, 4×4×4 k-mesh, bands at 3 k-points): 2.5 min on 16 vCPUs (Intel Xeon).", "Our DFT code, HSE06 single point (10 atoms, 4×4×4 k-mesh): 84 s on 16 vCPUs (Intel Xeon).", "Our DFT code, r²SCAN single point with band energies (10 atoms, 81 k-points, bands at 4 k-points): 15 s on 4 vCPUs (Intel Xeon).", "Our DFT code, r²SCAN DFPT Γ-point phonons, permittivity and Born charges with their ground state (10 atoms, 196 k-points, further k-points of its own for the field's response): 5.4 min on 16 vCPUs (Intel Xeon).", "pydefect, finite-size charge corrections, 18 runs: 2 to 3 s each on 4 vCPUs (AMD EPYC), summing to 38 s.", "Its runs, timed or not, include those on the perfect crystal, and any on an element, but not those behind its hull of competing phases."]}}